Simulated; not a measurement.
{"material": "amorphous SiO₂/largely crystalline HfO₂ with an oxide layer of 50% Ca and 50% U", "family": "dipole layers between amorphous silica and largely crystalline hafnia", "design": {"dopant": "U", "codopant": "Ca", "share": 50}, "added_cations_1e14_per_cm2": {"Ca": 3.63, "U": 3.63}, "method": "Learned potentials made this structure. NEP89 quenched the two films, and PET-MAD relaxed them, and then, with every mass set to 25 u, melted the middle of the stack at 5000 K, held it at 3200 K for 4.5 ps, cooled it to 1400 K in 9 ps and then to 100 K, and relaxed it. r²SCAN at 500 eV (PAW, Γ point, dipole correction) then relaxed it for up to 12 steps, towards 0.12 eV/Å. Atoms tagged 0 stayed where the potentials put them, and those tagged 2 moved as one body. The undoped stacks' and crystalline oxides' values were calculated beforehand in the DFT code, with the same PAW files. A threshold shift is the vacuum step of a blank, which is the same stack with a layer of HfO₂, less this stack's.", "check_against_measurements": "This method missed its check: for six elements, differences between mean shifts were 0.32 V off, where 0.25 was allowed and predicting no change gives 0.44. That supports a large change's direction, and not its size. The other quantities are unchecked. No measured shift was compared for Ca. No measured shift was compared for U.", "limits": "There is no silicon channel, gate metal or fixed charge, and the layer was put at the interface by hand. The potentials have no explicit long-range electrostatics. PET-MAD's energies favour large dipoles more than r²SCAN's do, so it probably exaggerates differences between layers. The slab's free faces can set its gap. The melt's height is fixed by an assumed volume for each oxide, which the added thickness mostly repeats.", "note": "This is one small glass. Its step scatters from glass to glass by 0.6 to 1.2 V, depending on the layer, so only the mean of many is a prediction. A state's shares are as the DFT code divides it among the atoms, and another division would give other shares.", "zero_of_the_shifts": "The blank only adds HfO₂ to HfO₂, which should shift nothing, yet its vacuum step lies 0.26 ± 0.05 V from that of the stack with no layer, for an unknown cause. So the zero of these shifts is unsure by about that much, and those from the blank were mostly more negative than the measured ones.", "threshold_shift_of_all_cells_V": {"mean": -0.321, "standard_error": 0.074, "cells": 124, "mean_from_the_stack_with_no_layer": -0.041}, "r2SCAN": {"vacuum_step_hafnia_less_silica_eV": -1.335, "slab_gap_eV": 1.54, "highest_filled_state_shares": {"Si": 0.05, "O": 0.94, "Hf": 0.0, "Ca": 0.01, "U": 0.0}, "lowest_empty_state_shares": {"Si": 0.0, "O": 0.1, "Hf": 0.0, "Ca": 0.0, "U": 0.9}, "threshold_shift_V": -0.498, "largest_force_left_eV_per_angstrom": 0.116, "dopants": {"Ca": {"effective_coordination_number": 5.5, "oxygen_bond_angstrom": 2.355, "share_of_its_oxygens_on_Si": 0.5, "share_of_its_oxygens_on_Hf": 0.55}, "U": {"effective_coordination_number": 4.13, "oxygen_bond_angstrom": 1.981, "share_of_its_oxygens_on_Si": 0.24, "share_of_its_oxygens_on_Hf": 0.52}}, "Si_O_Si_bridges": 41, "oxygens_on_one_Si": 14, "O_O_bonds": 0}, "structure_from_the_learned_potentials": {"cell_angstrom": [10.5, 10.5, 30.0], "elements": "Si O O O O Si O Si O O O O O O O O Si O O O O Si Si O Si Si Si Si O O O O O O O O O Si O O O Si Si O O O Si O Si Si Si Si O O Si O O O O O O O Si Si O O Si Si O Si O O Hf O O O Hf O O Hf O Hf Hf Hf O O O Hf Hf Hf O O O O O O O O O O O Hf O Hf Hf O O O Hf Hf O Hf O Hf O O O O O Hf Hf O O O O O Hf O O O O Hf Hf O Hf O O O O O O O Hf Hf O Ca O O O O Ca O Ca U O O O U O O O O O O U U O Ca", "tags": "111110011001101000000000011101110111111111001001100110110110101100000001212111111121211212121212122122221121111111212222212221112212211122221222111111111111111111111111", "positions_angstrom": [[2.5, 9.515, 11.184], [6.475, 1.108, 15.283], [2.51, 9.717, 12.781], [2.512, 7.936, 10.87], [3.864, 10.276, 10.64], [8.188, 0.898, 7.093], [1.486, 5.811, 5.445], [6.473, 7.289, 13.112], [2.342, 5.82, 12.49], [5.612, 6.841, 7.441], [10.018, 4.666, 8.704], [8.308, 2.741, 10.8], [3.499, 1.74, 15.38], [2.063, 1.444, 8.065], [8.627, 9.295, 10.835], [3.98, 1.221, 6.116], [5.26, 0.381, 6.687], [0.76, 6.857, 7.76], [5.217, 0.581, 8.287], [10.128, 4.132, 6.197], [8.543, 2.496, 7.42], [6.962, 6.324, 8.24], [1.515, 7.2, 6.354], [6.756, 0.891, 6.281], [4.861, 9.972, 9.395], [2.736, 6.351, 11.0], [9.886, 2.475, 10.987], [10.287, 0.783, 13.661], [9.312, 0.175, 6.119], [6.573, 5.596, 9.607], [8.625, 4.535, 18.916], [6.417, 5.876, 12.282], [3.102, 7.544, 6.567], [8.047, 7.83, 12.968], [7.469, 10.366, 13.133], [5.328, 8.233, 12.598], [6.208, 9.285, 9.964], [2.04, 2.387, 15.315], [1.392, 10.291, 10.299], [10.492, 1.808, 9.62], [6.111, 1.141, 11.021], [7.519, 1.235, 14.097], [1.259, 4.335, 6.158], [4.125, 8.691, 8.702], [1.642, 5.695, 9.998], [7.865, 5.227, 7.374], [2.407, 1.551, 6.434], [5.791, 3.695, 11.161], [4.82, 4.229, 17.579], [0.943, 5.465, 8.581], [9.067, 4.085, 7.453], [7.725, 9.174, 9.451], [4.425, 10.007, 14.751], [0.387, 9.993, 7.984], [8.546, 9.297, 12.482], [10.258, 1.502, 12.226], [1.448, 0.438, 5.738], [9.956, 9.719, 13.227], [7.095, 2.444, 13.106], [7.754, 7.709, 8.672], [2.048, 3.777, 14.431], [8.077, 10.421, 8.439], [6.812, 2.459, 11.466], [5.743, 5.278, 10.942], [0.643, 8.482, 5.801], [5.111, 9.277, 6.362], [0.287, 9.986, 6.36], [4.492, 8.036, 7.245], [2.027, 2.975, 5.701], [0.948, 0.635, 8.985], [1.867, 4.512, 7.661], [3.695, 7.605, 15.597], [8.434, 9.679, 23.017], [8.554, 7.978, 19.016], [4.553, 9.672, 24.503], [0.798, 0.894, 18.798], [9.98, 0.828, 20.411], [5.934, 7.595, 18.655], [1.148, 1.132, 14.516], [1.924, 2.586, 19.041], [8.677, 2.636, 20.746], [4.683, 7.863, 20.364], [0.599, 0.917, 24.114], [5.606, 7.408, 16.479], [7.319, 0.93, 22.734], [8.632, 6.185, 20.902], [0.591, 6.269, 20.43], [5.851, 0.925, 24.127], [7.418, 6.21, 19.237], [3.191, 6.163, 23.023], [3.458, 9.728, 20.852], [1.744, 9.665, 24.541], [3.434, 6.083, 20.833], [4.553, 6.166, 24.505], [0.598, 8.348, 18.446], [1.746, 6.162, 24.542], [4.691, 5.424, 16.536], [6.998, 6.178, 24.555], [1.748, 2.663, 24.541], [0.587, 6.431, 14.37], [4.603, 4.422, 22.54], [0.601, 7.915, 24.118], [4.599, 0.92, 22.542], [0.6, 4.415, 24.117], [10.101, 4.474, 20.398], [3.299, 8.033, 18.94], [4.556, 2.674, 24.496], [0.791, 4.247, 18.742], [4.939, 0.791, 16.505], [10.069, 8.029, 20.446], [3.473, 2.735, 20.848], [2.153, 9.737, 19.038], [8.688, 9.392, 16.791], [4.73, 0.861, 20.383], [9.846, 0.929, 22.53], [0.01, 6.2, 16.991], [9.851, 7.924, 22.534], [4.604, 7.914, 22.545], [9.804, 9.678, 24.488], [5.85, 4.425, 24.129], [8.436, 6.178, 23.023], [5.934, 9.388, 16.896], [7.321, 7.926, 22.737], [6.999, 2.676, 24.549], [6.996, 9.676, 24.547], [0.805, 9.648, 20.635], [4.655, 4.519, 20.488], [6.009, 4.617, 18.682], [2.072, 0.915, 22.726], [9.805, 6.173, 24.496], [6.034, 2.63, 20.39], [8.434, 2.679, 23.019], [3.189, 9.666, 23.024], [8.188, 2.609, 17.228], [7.088, 9.57, 18.625], [8.777, 9.658, 20.983], [9.848, 4.427, 22.534], [2.077, 7.913, 22.733], [7.321, 4.432, 22.739], [2.073, 4.414, 22.728], [0.695, 2.636, 20.656], [9.807, 2.675, 24.49], [5.852, 7.922, 24.132], [3.189, 2.666, 23.019], [9.064, 1.314, 14.591], [3.705, 5.661, 14.421], [5.258, 2.783, 17.114], [3.542, 4.218, 18.63], [1.469, 2.682, 16.792], [5.944, 0.842, 18.496], [1.948, 6.241, 18.672], [5.933, 9.594, 20.306], [5.144, 10.375, 12.561], [0.432, 4.972, 13.264], [5.952, 6.141, 20.685], [9.724, 4.096, 14.416], [4.231, 5.833, 10.706], [7.358, 2.579, 18.873], [3.032, 10.023, 16.976], [0.1, 3.866, 11.536], [8.422, 0.666, 19.006], [7.667, 6.711, 17.016], [0.916, 8.855, 15.594], [6.229, 6.898, 14.674], [9.601, 7.808, 16.867], [2.638, 9.427, 15.048], [3.374, 1.01, 18.942], [10.011, 3.925, 16.809]]}, "structure_after_r2SCAN": {"cell_angstrom": [10.5, 10.5, 30.0], "elements": "Si O O O O Si O Si O O O O O O O O Si O O O O Si Si O Si Si Si Si O O O O O O O O O Si O O O Si Si O O O Si O Si Si Si Si O O Si O O O O O O O Si Si O O Si Si O Si O O Hf O O O Hf O O Hf O Hf Hf Hf O O O Hf Hf Hf O O O O O O O O O O O Hf O Hf Hf O O O Hf Hf O Hf O Hf O O O O O Hf Hf O O O O O Hf O O O O Hf Hf O Hf O O O O O O O Hf Hf O Ca O O O O Ca O Ca U O O O U O O O O O O U U O Ca", "tags": "111110011001101000000000011101110111111111001001100110110110101100000001212111111121211212121212122122221121111111212222212221112212211122221222111111111111111111111111", "positions_angstrom": [[2.479, 9.474, 11.112], [6.231, 0.91, 15.071], [2.439, 9.656, 12.707], [2.474, 7.902, 10.779], [3.828, 10.258, 10.613], [8.188, 0.898, 7.093], [1.486, 5.811, 5.445], [6.271, 7.333, 12.944], [2.502, 5.764, 12.414], [5.612, 6.841, 7.441], [10.018, 4.666, 8.704], [8.205, 2.693, 10.719], [3.374, 1.437, 15.144], [2.063, 1.444, 8.065], [8.65, 9.271, 10.758], [3.98, 1.221, 6.116], [5.26, 0.381, 6.687], [0.76, 6.857, 7.76], [5.217, 0.581, 8.287], [10.128, 4.132, 6.197], [8.543, 2.496, 7.42], [6.962, 6.324, 8.24], [1.515, 7.2, 6.354], [6.756, 0.891, 6.281], [4.861, 9.972, 9.395], [2.74, 6.328, 10.907], [9.775, 2.375, 10.922], [10.108, 0.648, 13.581], [9.312, 0.175, 6.119], [6.64, 5.609, 9.638], [8.466, 4.331, 18.608], [6.019, 5.836, 12.284], [3.102, 7.544, 6.567], [7.858, 7.751, 12.754], [7.359, 10.306, 12.985], [5.18, 8.302, 12.383], [6.21, 9.271, 9.934], [1.944, 2.15, 15.09], [1.364, 10.294, 10.295], [10.413, 1.753, 9.56], [5.972, 1.115, 10.96], [7.37, 1.141, 13.994], [1.259, 4.335, 6.158], [4.125, 8.691, 8.702], [1.544, 5.665, 10.042], [7.865, 5.227, 7.374], [2.407, 1.551, 6.434], [5.706, 3.666, 11.068], [4.695, 4.034, 17.299], [0.943, 5.465, 8.581], [9.067, 4.085, 7.453], [7.715, 9.169, 9.41], [4.304, 9.648, 14.71], [0.387, 9.993, 7.984], [8.428, 9.223, 12.37], [10.035, 1.356, 12.144], [1.448, 0.438, 5.738], [9.809, 9.575, 13.186], [6.978, 2.392, 13.03], [7.754, 7.709, 8.672], [1.992, 3.493, 14.14], [8.077, 10.421, 8.439], [6.713, 2.417, 11.383], [5.629, 5.238, 10.821], [0.643, 8.482, 5.801], [5.111, 9.277, 6.362], [0.287, 9.986, 6.36], [4.492, 8.036, 7.245], [2.027, 2.975, 5.701], [0.948, 0.635, 8.985], [1.867, 4.512, 7.661], [3.48, 7.312, 15.481], [8.144, 9.481, 22.704], [8.402, 7.749, 18.696], [4.263, 9.474, 24.19], [0.692, 0.7, 18.551], [9.818, 0.646, 20.116], [5.776, 7.407, 18.474], [0.986, 0.94, 14.386], [1.78, 2.406, 18.777], [8.393, 2.454, 20.459], [4.459, 7.643, 20.094], [0.309, 0.719, 23.801], [5.424, 7.335, 16.355], [7.028, 0.732, 22.421], [8.416, 5.989, 20.597], [0.386, 6.072, 20.144], [5.56, 0.727, 23.815], [7.223, 6.0, 18.945], [2.901, 5.965, 22.71], [3.183, 9.569, 20.528], [1.454, 9.467, 24.229], [3.202, 5.889, 20.524], [4.263, 5.968, 24.192], [0.425, 8.136, 18.194], [1.455, 5.964, 24.229], [4.695, 5.216, 16.248], [6.708, 5.98, 24.243], [1.458, 2.466, 24.228], [0.6, 6.268, 14.236], [4.313, 4.224, 22.227], [0.311, 7.718, 23.806], [4.309, 0.722, 22.229], [0.31, 4.217, 23.805], [9.902, 4.287, 20.108], [3.139, 7.824, 18.627], [4.266, 2.476, 24.184], [0.633, 4.048, 18.484], [4.752, 0.554, 16.407], [9.866, 7.806, 20.155], [3.176, 2.528, 20.517], [1.963, 9.524, 18.767], [8.565, 9.196, 16.47], [4.528, 0.712, 20.1], [9.556, 0.731, 22.217], [-0.249, 5.98, 16.79], [9.56, 7.726, 22.222], [4.313, 7.717, 22.232], [9.513, 9.481, 24.175], [5.56, 4.227, 23.817], [8.146, 5.98, 22.71], [5.813, 9.261, 16.849], [7.031, 7.729, 22.424], [6.709, 2.478, 24.237], [6.706, 9.478, 24.234], [0.532, 9.454, 20.378], [4.468, 4.321, 20.197], [5.862, 4.421, 18.421], [1.782, 0.717, 22.413], [9.514, 5.975, 24.183], [5.749, 2.498, 20.149], [8.144, 2.481, 22.706], [2.899, 9.468, 22.712], [7.936, 2.47, 16.932], [7.029, 9.433, 18.639], [8.424, 9.451, 20.576], [9.558, 4.229, 22.221], [1.787, 7.716, 22.42], [7.031, 4.234, 22.426], [1.783, 4.216, 22.415], [0.434, 2.438, 20.364], [9.516, 2.477, 24.177], [5.562, 7.724, 23.819], [2.899, 2.469, 22.707], [8.904, 1.21, 14.527], [4.066, 5.501, 14.098], [5.117, 2.56, 16.907], [3.392, 4.054, 18.313], [1.386, 2.524, 16.553], [5.865, 0.687, 18.38], [1.765, 6.043, 18.37], [5.679, 9.414, 20.125], [4.974, 10.461, 12.611], [0.552, 4.83, 13.101], [5.742, 5.918, 20.427], [9.746, 3.999, 14.187], [4.164, 5.788, 10.38], [7.175, 2.426, 18.612], [2.784, 9.786, 16.775], [0.086, 3.711, 11.43], [8.352, 0.546, 18.66], [7.446, 6.534, 16.755], [0.72, 8.634, 15.408], [6.032, 6.979, 14.507], [9.419, 7.612, 16.584], [2.484, 9.115, 14.885], [3.3, 0.843, 18.534], [9.844, 3.696, 16.538]]}, "run_times": ["melt and quench of 2 cells with the learned potential PET-MAD, 64 runs (168 atoms): 3,967 to 7,503 s each on 4 vCPUs (AMD EPYC).", "r²SCAN relaxation, 128 runs (168 atoms): 435 to 2,648 s each on 16 vCPUs (AMD EPYC, Intel Xeon).", "HSE06 single point, 4 runs (168 atoms): 721 to 2,052 s each on 16 vCPUs (AMD EPYC, Intel Xeon)."]}